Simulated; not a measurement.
{"formula": "SmPO4", "space_group": "P6_422", "property": "phonon spectrum", "method": {"name": "harmonic phonons by finite displacements in r²SCAN", "program": "Our DFT code for the forces and phonopy 4.13 for the interpolation, with our own scripts for the force constants and sums", "known_error": "In our tests of r²SCAN on insulators without moments, the highest optical frequency at Γ, without any longitudinal shift, was typically 1.3% from the measured one (91 crystals) and the entropy at 298 K 1.2% (62), with nine in ten within about 6 and 4%, but one soft polar mode was 30% too low."}, "notes": ["The force constants are from frozen waves at 4 distinct wavevectors, on a superlattice that is at least 12 Å across.", "The LO–TO splitting is from Born charges and ε∞ found by perturbation theory in our DFT code with r²SCAN.", "The optical frequencies at Γ are without the shift of the longitudinal modes.", "The sums over the modes are given whether or not the crystal survives to each temperature, and leave out anharmonicity and thermal expansion.", "The sums also lack the part of the 4f electrons that are held in the core.", "An instability between the calculated wavevectors could be missed, as could a weak one to a uniform strain.", "The Debye temperature is that of a Debye spectrum with the same mean frequency, and can lie far from the usual one, which rests on the sound waves.", "The dispersion's lines are in the reciprocal axes of the conventional cell, and run from Γ up to the wave that doubles the primitive cell. A point with * is interpolated, which is least sure for the lowest branches, and can make a real mode imaginary. At ζ = 0 the longitudinal modes have their shift for that direction.", "Our tests of these vibrations against measurement had no crystal with a partly filled 4f shell in the core.", "The remaining notes are on the crystal's structure and ground state.", "A real form can lie above another if it is made at high pressure or temperature. DFT can also misrank two forms, as r²SCAN puts rutile above anatase, and hcp Co above bcc.", "Sm is calculated as trivalent, with its 4f electrons held in the core, so their moment and levels are left out. Its PAW file is pslibrary's, regenerated with an added f projector that was set by agreement with VASP.", "Sm's empty 4f level may really lie below the conduction band, and narrow the gap.", "The gap in r²SCAN is usually too narrow, unless a real 4f level lies inside it."], "values": {"has_imaginary_modes": false, "highest_frequency_cm-1": 1165, "optical_frequencies_at_gamma_cm-1": [28, 113, 113, 114, 123, 123, 130, 135, 164, 164, 191, 191, 200, 202, 202, 210, 229, 229, 239, 246, 246, 257, 257, 278, 371, 371, 421, 465, 504, 504, 520, 520, 542, 567, 582, 582, 619, 635, 635, 985, 985, 1002, 1008, 1008, 1009, 1060, 1060, 1062, 1065, 1115, 1115], "highest_longitudinal_frequency_at_gamma_cm-1": 1163, "frequencies_at_zone_boundary_cm-1": {"M": [21, 67, 76, 100, 106, 110, 115, 121, 129, 138, 161, 178, 184, 187, 195, 195, 207, 208, 214, 230, 244, 244, 246, 255, 258, 290, 293, 371, 388, 399, 477, 490, 504, 522, 550, 556, 556, 566, 586, 624, 629, 636, 984, 987, 994, 1009, 1030, 1045, 1061, 1074, 1081, 1097, 1113, 1113], "A": [62, 65, 65, 95, 104, 104, 141, 145, 151, 151, 156, 156, 168, 168, 197, 197, 209, 211, 212, 249, 249, 250, 250, 254, 254, 279, 279, 359, 402, 402, 470, 470, 473, 526, 543, 543, 564, 564, 572, 652, 652, 660, 988, 988, 996, 1010, 1010, 1026, 1043, 1059, 1059, 1074, 1159, 1159], "L": [64, 98, 98, 105, 110, 119, 124, 135, 138, 145, 165, 169, 182, 188, 191, 208, 217, 218, 228, 236, 240, 244, 259, 266, 269, 292, 297, 376, 387, 395, 460, 463, 470, 534, 540, 542, 566, 566, 572, 644, 650, 658, 983, 985, 988, 1014, 1035, 1036, 1045, 1054, 1057, 1086, 1138, 1162]}, "dispersion_cm-1": {"(ζ, 0, 0)": {"ζ = 0": [0, 0, 0, 28, 113, 113, 114, 123, 123, 130, 135, 164, 178, 191, 192, 200, 202, 202, 210, 229, 234, 239, 246, 246, 257, 278, 326, 371, 371, 421, 465, 504, 504, 520, 537, 542, 567, 582, 583, 619, 635, 635, 985, 985, 1002, 1008, 1009, 1054, 1060, 1062, 1065, 1115, 1115, 1118], "ζ = 1/4*": [19, 42, 69, 80, 95, 109, 114, 120, 128, 139, 152, 171, 183, 187, 190, 198, 202, 206, 211, 236, 239, 240, 246, 246, 259, 280, 314, 371, 377, 413, 470, 498, 504, 521, 542, 546, 563, 577, 585, 621, 632, 635, 984, 985, 999, 1009, 1018, 1053, 1058, 1067, 1073, 1108, 1114, 1117], "ζ = 1/2": [21, 67, 76, 100, 106, 110, 115, 121, 129, 138, 161, 178, 184, 187, 195, 195, 207, 208, 214, 230, 244, 244, 246, 255, 258, 290, 293, 371, 388, 399, 477, 490, 504, 522, 550, 556, 556, 566, 586, 624, 629, 636, 984, 987, 994, 1009, 1030, 1045, 1061, 1074, 1081, 1097, 1113, 1113]}, "(ζ, ζ, 0)": {"ζ = 0": [0, 0, 0, 28, 113, 113, 114, 123, 123, 130, 135, 164, 178, 191, 192, 200, 202, 202, 210, 229, 234, 239, 246, 246, 257, 278, 326, 371, 371, 421, 465, 504, 504, 520, 537, 542, 567, 582, 583, 619, 635, 635, 985, 985, 1002, 1008, 1009, 1054, 1060, 1062, 1065, 1115, 1115, 1118], "ζ = 1/3*": [72, 72, 83, 83, 101, 115, 115, 118, 118, 164, 164, 176, 181, 188, 188, 202, 205, 205, 222, 222, 245, 247, 247, 259, 260, 288, 288, 375, 392, 392, 483, 483, 504, 525, 547, 547, 566, 566, 585, 629, 629, 631, 983, 989, 989, 1020, 1035, 1035, 1070, 1070, 1091, 1102, 1104, 1104], "ζ = 1/2": [21, 67, 76, 100, 106, 110, 115, 121, 129, 138, 161, 178, 184, 187, 195, 195, 207, 208, 214, 230, 244, 244, 246, 255, 258, 290, 293, 371, 388, 399, 477, 490, 504, 522, 550, 556, 556, 566, 586, 624, 629, 636, 984, 987, 994, 1009, 1030, 1045, 1061, 1074, 1081, 1097, 1113, 1113]}, "(0, 0, ζ)": {"ζ = 0": [0, 0, 0, 28, 113, 113, 114, 123, 123, 130, 135, 164, 164, 191, 191, 202, 202, 210, 229, 229, 239, 246, 246, 257, 257, 278, 315, 371, 371, 421, 465, 504, 504, 520, 520, 542, 567, 582, 582, 635, 635, 655, 985, 985, 1002, 1008, 1008, 1009, 1060, 1060, 1062, 1115, 1115, 1163], "ζ = 1/4*": [40, 40, 57, 96, 98, 107, 123, 126, 138, 142, 146, 151, 163, 184, 190, 208, 209, 209, 223, 233, 241, 243, 254, 258, 264, 268, 303, 362, 386, 416, 464, 486, 491, 522, 528, 548, 561, 577, 578, 640, 651, 655, 983, 992, 997, 1008, 1010, 1017, 1052, 1060, 1060, 1087, 1143, 1164], "ζ = 1/2": [62, 65, 65, 95, 104, 104, 141, 145, 151, 151, 156, 156, 168, 168, 197, 197, 209, 211, 212, 249, 249, 250, 250, 254, 254, 279, 279, 359, 402, 402, 470, 470, 473, 526, 543, 543, 564, 564, 572, 652, 652, 660, 988, 988, 996, 1010, 1010, 1026, 1043, 1059, 1059, 1074, 1159, 1159]}}, "density_of_states": {"bin_width_cm-1": 100, "percent_of_modes": [7, 21, 21, 6, 6, 12, 6, 0, 0, 5, 13, 4]}, "mean_frequency_cm-1": 468, "mean_frequency_by_element_cm-1": {"Sm": 137, "P": 654, "O": 505}, "debye_temperature_of_the_mean_frequency_K": 898, "widest_gap_cm-1": 322, "branch_groups": [{"branches": 27, "range_cm-1": [0, 326], "kinetic_energy_percent": {"O": 56, "Sm": 33, "P": 11}}, {"branches": 3, "range_cm-1": [359, 421], "kinetic_energy_percent": {"O": 99}}, {"branches": 3, "range_cm-1": [457, 505], "kinetic_energy_percent": {"O": 99}}, {"branches": 6, "range_cm-1": [519, 586], "kinetic_energy_percent": {"O": 75, "P": 25}}, {"branches": 3, "range_cm-1": [619, 660], "kinetic_energy_percent": {"O": 73, "P": 27}}, {"branches": 12, "range_cm-1": [982, 1165], "kinetic_energy_percent": {"O": 69, "P": 31}}], "zero_point_energy_meV_per_atom": 87.1, "vibrational_free_energy_meV_per_atom": {"50 K": 87, "100 K": 85, "200 K": 76, "298 K": 61, "600 K": -19, "1000 K": -177}, "vibrational_entropy_J_per_K_mol_atoms": {"50 K": 1.3, "100 K": 4.9, "200 K": 12.2, "298 K": 18.2, "600 K": 31.8, "1000 K": 43.4}, "isochoric_heat_capacity_J_per_K_mol_atoms": {"50 K": 3.0, "100 K": 7.7, "200 K": 13.4, "298 K": 16.7, "600 K": 21.7, "1000 K": 23.6}, "isochoric_specific_heat_at_298_K_J_per_g_K": 0.409, "mean_on_site_force_constant_N_per_m": {"Sm": 211, "P": 1043, "O": 343}, "rms_displacement_along_one_axis_at_298_K_Å": {"Sm": 0.073, "P": 0.075, "O": 0.098}, "rms_displacement_along_one_axis_at_0_K_Å": {"Sm": 0.032, "P": 0.04, "O": 0.059}, "rms_displacement_by_axis_at_298_K_Å": {"Sm": {"c": 0.066, "perpendicular to c": 0.076}, "P": {"c": 0.06, "perpendicular to c": 0.082}, "O": {"c": 0.083, "perpendicular to c": 0.104}}}, "structure": {"cell": {"a": 7.033, "c": 6.299}, "sites": [["Sm", "3c", 0.5, 0, 0], ["P", "3d", 0.5, 0, 0.5], ["O", "12k", 0.1382, 0.4454, 0.6832]], "relaxed_in": "r²SCAN", "starting_structure": "a measured one from the Crystallography Open Database"}, "ground_state": {"method": "r²SCAN", "program": "our DFT code", "energy_above_hull_meV_per_atom": 28, "magnetic_order_without_4f_moments": "none"}, "notes_on_the_results": {"notes": ["The zone's boundary is listed only where a wave doubles the cell. The softest mode there has 54% of its kinetic energy on Sm, 31% on O and 15% on P, and moves the atoms mostly perpendicular to c.", "The remaining notes are on the crystal's structure and ground state.", "The crystal's relaxation began in space group P3_121 with 18 atoms in the primitive cell, and ended within 0.03 Å of the higher symmetry of space group P6_422.", "The crystal lies 28 meV per atom above another structure of this formula, a measured one (COD 9001651) in space group P2_1/c."]}, "run_times": {"this_property": ["Our DFT code, r²SCAN single point, 11 runs (18 atoms, 48 k-points): 20 to 26 s each on 4 vCPUs (AMD EPYC), summing to 4.3 min.", "Our DFT code, r²SCAN single point, 34 runs (36 atoms, 24 k-points): 11 to 23 s each on 16 vCPUs, summing to 10 min.", "Our DFT code, r²SCAN DFPT permittivity and Born charges with their ground state (18 atoms, 48 k-points): 68 s on 16 vCPUs (AMD EPYC).", "phonopy, phonon spectrum and thermal properties from given force constants (18 atoms): 4 s on 4 vCPUs (AMD EPYC).", "phonopy, phonon density of states from given force constants (18 atoms): 3 s on 4 vCPUs (AMD EPYC).", "phonopy, phonon dispersion from given force constants (18 atoms): 2 s on 4 vCPUs (AMD EPYC).", "Together these used 3.3 vCPU-hours."]}}